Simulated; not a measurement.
{"formula": "BAs", "crystal": "BAs", "space_group": "F-43m", "property": "how much a point defect lowers the lattice thermal conductivity", "of": {"defect": "H on As's site", "site": "4c (0.25, 0.25, 0.25)", "charge": -1, "unpaired_electrons": 1, "guest's_distance_from_that_site_in_r²SCAN_Å": 0.93, "masses_amu": {"H": 1.0, "As": 74.9}, "1e20_per_cm3_as_percent_of_the_atoms": 0.14}, "series": ["Defects on As's site in BAs, at a charge of −1, as scatterers of heat", "H on As's site in BAs, at each charge, as a scatterer of heat", "H on As's site in different crystals, at a charge of −1, as a scatterer of heat"], "method": {"programs": "VASP 6.6.1 for the forces, phono3py 4.13 for three-phonon scattering and the Boltzmann equation, FourPhonon 1.3 for four-phonon scattering, and our own scripts for the sum over the three lowest branches, isotope scattering (by Tamura's formula), relaxations, force constants and T-matrix", "steps": ["The defect's spin and starting structure were taken from a separate search of ours in VASP, among several structures. By that search's energies in r²SCAN, set against HSE06's band edges, this is its stable charge for Fermi levels from 0.93 to 1.83 eV above the valence-band top, in a gap of 1.83 eV.", "It was relaxed in r²SCAN in supercells of 64 and 216 sites, and from r²SCAN's structure in HSE06 and in PBEsol in 64, each at that method's own lattice constants, in a uniform background charge, with its spin held. Since one k-point can distort a defect in the small supercell, r²SCAN relaxed it there with 4 symmetric ones, and the force that one alone then leaves was taken out of the other two methods' relaxations. Its distances and stretching constants are given for the large supercell in r²SCAN, and for the small one in the other two. ", "In each of those, force constants were calculated for the guest and its first neighbours, and for any far-moved or spin-bearing atoms and their neighbours, by moves of ±0.02 Å, with symmetry used for equivalent atoms. In r²SCAN's small supercell that was done for the nearest 17 atoms, out to about the second neighbours, and every method takes the outer ones' part from there. HSE06 and PBEsol take the change from the small supercell to the large one from r²SCAN. Further out, to about 9 Å, the change in the force constants comes from the defect's strain and the pure crystal's third-order constants.", "Each phonon's rate of scattering is the T-matrix's, which holds to all orders for one defect in an endless crystal (after Mingo and others, 2010). It's averaged over the defect's orientations, multiplied by the concentration, and added to the phonon's other rates. A rate that is given for a frequency is a weighted mean over the phonons within about 12% of it, each scaled to it as the fourth power (or within about 20% and as the square, for the pure crystal's). So near a sharp resonance it can be far from the rate at that very frequency. Mass and bonds interfere, so their separate parts don't add up to the whole. A resonance here is a frequency at which one scattering channel's phase shift rises through an odd multiple of π/2, where that channel scatters as strongly as it can. It may be sharp or very broad, and is counted only if the shift goes on by at least 0.1π before it falls back. The shifts are found with the crystal's spectrum smoothed over about 0.2% of its highest frequency, so a resonance that needs a sharper feature of that spectrum, such as a flat band's edge, isn't counted. In 200 tests on coarser grids of frequencies and wavevectors, 96% gave the same result within 3%. In the others the lowest resonance moved by up to 60%, or was found on only one grid.", "The pure crystal was relaxed in each method, at 0 K and with no thermal expansion. HSE06's was relaxed in r²SCAN with the hybrid's change in the forces and stress added, as found in a supercell of 64 atoms.", "Its harmonic force constants come from moving each atom by ±0.02 Å, in r²SCAN in a supercell of 216 atoms. HSE06's and PBEsol's are those, plus the method's own difference from r²SCAN in 64 atoms. Each supercell has one k-point, away from Γ, and a cutoff of 420 eV. The dipoles' long-range part has VASP's Born charges in PBEsol, and the electronic permittivity in r²SCAN from our DFT code.", "Its third- and fourth-order constants were fitted to the forces in small, randomly shaken supercells, in r²SCAN and in PBEsol. HSE06 has no fit of its own. It takes r²SCAN's, with the third order multiplied by 1.04, the ratio of the two methods' cubic forces in one shaken supercell.", "The conductivity is the lattice's alone, with three-phonon, four-phonon and natural isotope scattering, and is a mean over directions unless one is named. Relaxation times were summed over a mesh of 29,791 wavevectors, except in the three lowest branches, which our own script summed over 6,000 distinct ones that crowd towards Γ. There the three- and four-phonon rates are interpolated, with the three-phonon ones near Γ calculated on meshes two and four times as fine. For longer waves than were calculated, both are taken to fall as the square of the frequency. What the full solution of the Boltzmann equation adds to the relaxation times' result was taken from a mesh of 9,261 wavevectors, and the tunnelling between branches was added."], "known_error": "This method missed our pass mark against measurements at 300 K. For 11 impurities that give few free carriers, r²SCAN's added thermal resistivity is typically off by a factor of 1.6, either way, where the mark was 1.5. The worst three are off by 2.5 to 3, and the conductivity itself typically by 22%. Of 21 pairs of their samples that differ clearly, 15 are in the right order. A twelfth impurity gave no result. It's much worse for dopants that give free carriers. For five in Si, 3C-SiC and GaN, the measured added resistivity is typically four times r²SCAN's, and can be far more, probably because the carriers' own scattering is left out. So these values aren't those of a crystal with that many free carriers. The change in the force constants is cut off beyond the nearest atoms, in every method alike. Against r²SCAN's own forces for a frozen sound wave, on ten dopants, that put the bonds' part of the scattering off by about 10% in the middle of the acoustic band, and by a typical factor of 1.5 (2.7 at worst) at the lowest frequencies tested, either way. Against published calculations of 12 defects, r²SCAN's added resistivity is within 40% for nine. For three shallow dopants it's about two to four times smaller than theirs, which we haven't explained."}, "results": {"r²SCAN": {"mean_conductivity_at_300_K_without_free_carriers_W_per_m_K": {"pure": 1450, "1e17 per cm³": 1400, "1e18 per cm³": 1090, "1e19 per cm³": 394, "1e20 per cm³": 99.2, "1e21 per cm³": 29.1}, "defects_per_cm3_that_lower_it_by": {"a tenth": 3.2e+17, "half": 3.2e+18}, "with_1e20_defects_per_cm3": {"fall_at_300_K_percent": 93, "added_thermal_resistivity_at_300_K_m_K_per_kW": 9.4, "conductivity_at_300_K_with_part_of_the_scattering_W_per_m_K": {"the change of mass alone": 207, "the change of the bonds alone": 91.8}, "other_conductivities_W_per_m_K": {"at 200 K": {"pure": 2620, "with_defects": 133}, "at 400 K": {"pure": 882, "with_defects": 83.5}, "at 600 K": {"pure": 435, "with_defects": 67.5}, "with boundaries that limit free paths to 20 nm, at 300 K": {"pure": 24.7, "with_defects": 16.1}, "with boundaries that limit free paths to 100 nm, at 300 K": {"pure": 111, "with_defects": 35.0}, "with boundaries that limit free paths to 1000 nm, at 300 K": {"pure": 617, "with_defects": 58.0}}, "below_which_half_of_the_heat_is_carried_by_relaxation_times_at_300_K": {"frequency_THz": {"pure": 5.7}, "free_path_nm": {"pure": 870}}, "mean_scattering_rates_of_phonons_at_300_K_per_ns": {"1.5 THz": {"by_the_defects": 1.2, "by_their_mass_alone": 0.2, "by_their_bonds_alone": 1.5, "in_the_pure_crystal": 3.8}, "2 THz": {"by_the_defects": 3.9, "by_their_mass_alone": 0.59, "by_their_bonds_alone": 31, "in_the_pure_crystal": 7.9}, "3 THz": {"by_the_defects": 24, "by_their_mass_alone": 2.7, "by_their_bonds_alone": 37, "in_the_pure_crystal": 8.1}, "4 THz": {"by_the_defects": 92, "by_their_mass_alone": 8.3, "by_their_bonds_alone": 110, "in_the_pure_crystal": 4.7}, "6 THz": {"by_the_defects": 88, "by_their_mass_alone": 40, "by_their_bonds_alone": 77, "in_the_pure_crystal": 3.8}, "8 THz": {"by_the_defects": 85, "by_their_mass_alone": 65, "by_their_bonds_alone": 77, "in_the_pure_crystal": 9.2}}}, "lowest_resonance": {"frequency_THz": 6.9}, "the_guest's_neighbours": [{"to": "1 B", "distance_Å": 1.19, "stretching_constant_eV_per_Å2": 21.3}, {"to": "1 As", "distance_Å": 2.67, "stretching_constant_eV_per_Å2": 1.1}, {"to": "2 B", "distance_Å": 2.68, "stretching_constant_eV_per_Å2": 0.1}, {"to": "2 As", "distance_Å": 2.69, "stretching_constant_eV_per_Å2": 1.0}, {"to": "1 B", "distance_Å": 2.69, "stretching_constant_eV_per_Å2": 0.4}], "As's_neighbours_in_the_pure_crystal": [{"to": "4 B", "distance_Å": 2.07, "stretching_constant_eV_per_Å2": 8.2}], "principal_stiffnesses_against_moving_that_atom_alone_eV_per_Å2": {"H": [2.5, 2.8, 22.6], "As in the pure crystal": [20.2, 20.2, 20.2]}}, "HSE06": {"mean_conductivity_at_300_K_without_free_carriers_W_per_m_K": {"pure": 1620, "1e17 per cm³": 1560, "1e18 per cm³": 1180, "1e19 per cm³": 408, "1e20 per cm³": 102, "1e21 per cm³": 29.3}, "defects_per_cm3_that_lower_it_by": {"a tenth": 2.9e+17, "half": 2.9e+18}, "with_1e20_defects_per_cm3": {"fall_at_300_K_percent": 94, "added_thermal_resistivity_at_300_K_m_K_per_kW": 9.2, "conductivity_at_300_K_with_part_of_the_scattering_W_per_m_K": {"the change of mass alone": 218, "the change of the bonds alone": 94.4}, "other_conductivities_W_per_m_K": {"at 200 K": {"pure": 2810, "with_defects": 137}, "at 400 K": {"pure": 1010, "with_defects": 85.4}, "at 600 K": {"pure": 505, "with_defects": 69.3}, "with boundaries that limit free paths to 20 nm, at 300 K": {"pure": 25.3, "with_defects": 16.4}, "with boundaries that limit free paths to 100 nm, at 300 K": {"pure": 114, "with_defects": 35.4}, "with boundaries that limit free paths to 1000 nm, at 300 K": {"pure": 657, "with_defects": 58.6}}, "below_which_half_of_the_heat_is_carried_by_relaxation_times_at_300_K": {"frequency_THz": {"pure": 5.8}, "free_path_nm": {"pure": 960}}, "mean_scattering_rates_of_phonons_at_300_K_per_ns": {"1.5 THz": {"by_the_defects": 1.2, "by_their_mass_alone": 0.19, "by_their_bonds_alone": 1.5, "in_the_pure_crystal": 3.2}, "2 THz": {"by_the_defects": 4.0, "by_their_mass_alone": 0.57, "by_their_bonds_alone": 28, "in_the_pure_crystal": 6.8}, "3 THz": {"by_the_defects": 26, "by_their_mass_alone": 2.6, "by_their_bonds_alone": 38, "in_the_pure_crystal": 7.6}, "4 THz": {"by_the_defects": 95, "by_their_mass_alone": 7.9, "by_their_bonds_alone": 110, "in_the_pure_crystal": 4.7}, "6 THz": {"by_the_defects": 89, "by_their_mass_alone": 38, "by_their_bonds_alone": 78, "in_the_pure_crystal": 3.5}, "8 THz": {"by_the_defects": 91, "by_their_mass_alone": 69, "by_their_bonds_alone": 83, "in_the_pure_crystal": 8.4}}}, "lowest_resonance": "none up to 8.9 THz, below which over 90% of the pure crystal's heat is carried", "the_guest's_neighbours": [{"to": "1 B", "distance_Å": 1.19}, {"to": "1 As", "distance_Å": 2.66}, {"to": "3 B", "distance_Å": 2.66}, {"to": "2 As", "distance_Å": 2.68}], "As's_neighbours_in_the_pure_crystal": [{"to": "4 B", "distance_Å": 2.06, "stretching_constant_eV_per_Å2": 8.9}], "principal_stiffnesses_against_moving_that_atom_alone_eV_per_Å2": {"H": [2.5, 2.8, 22.9], "As in the pure crystal": [21.1, 21.1, 21.1]}}, "PBEsol": {"no_result": "Its force constants in PBEsol, in the small supercell, leave one distortion unstable, but relaxing along that gained under 1 meV. So either its well is too flat for these force constants to resolve, or the single k-point has softened it, and no harmonic scattering rates can be given."}}, "agreement": "At 300 K, 1e20 of these defects per cm³ lower the mean conductivity by 93% in r²SCAN and 94% in HSE06. So the methods agree closely on the added resistivity, whose largest value is 1.02 times the smallest. Beside that of the As that it replaces, the guest's mean stiffness is 54% lower in r²SCAN and 55% lower in HSE06. In r²SCAN and HSE06 the change of the bonds alone scatters more than that of mass. The lowest resonance is at 6.9 THz in r²SCAN, but HSE06 has none in the range that was searched.", "structure": {"host": {"cell_in_Å": {"r²SCAN": {"a": 4.787}, "HSE06": {"a": 4.768}, "PBEsol": {"a": 4.778}}, "sites_in_r²SCAN": [["B", "4a", 0.0, 0.0, 0.0], ["As", "4c", 0.25, 0.25, 0.25]], "starting_structure": "a measured one from the Crystallography Open Database"}, "the_guest's_place_in_r²SCAN_as_fractions_of_the_cell": [0.357, 0.135, 0.365], "nearby_atoms_in_r²SCAN_in_Å_from_the_guest_with_x_along_a_and_y_in_the_plane_of_a_and_b": [["H", 0.0, 0.0, 0.0], ["B", 0.7, -0.68, 0.68], ["As", -0.5, -1.85, 1.85], ["B", -1.79, -0.73, -1.86], ["B", -1.79, 1.86, 0.73], ["B", 0.73, 1.83, -1.83], ["As", 1.88, 0.54, 1.85], ["As", 1.88, -1.85, -0.54], ["As", -2.88, -1.83, -0.55], ["As", -2.88, 0.55, 1.83], ["As", 1.86, 2.93, -0.55], ["As", -0.51, -1.84, -2.94], ["As", 1.86, 0.55, -2.93], ["As", -0.51, 2.94, 1.84], ["B", -1.7, -3.03, 0.65], ["B", -1.7, -0.65, 3.03], ["B", 0.69, -3.03, -1.74], ["B", 0.69, 1.74, 3.03], ["B", 3.07, 1.74, 0.65], ["B", 3.07, -0.65, -1.74]]}, "notes": {"on all the methods": ["These values are for this defect alone, spread at random, with no clusters or precipitates. The higher concentrations may be far more than the crystal can dissolve.", "A charged defect comes with free carriers or with other defects that balance its charge, and their own scattering is left out, as is any heat that carriers conduct. For a shallow dopant, the free carriers can scatter more than the dopant does.", "Scattering by the defect's spin, or by its hopping between equivalent distortions, is left out.", "In r²SCAN the guest has moved 0.9 Å off the site of the As that it replaces, so it isn't a plain substitution.", "Spin–orbit coupling is left out.", "In r²SCAN, the added resistivity at 1e20 per cm³ changes by 5.6% without the finest mesh of wavevectors, by relaxation times, and by 1% if the second neighbours' own force constants come from the strain alone.", "The pure crystal's own force constants and scattering rates were calculated once beforehand, in 80 core-hours, which the runs below leave out.", "VASP prints its BRMIX warning once in a charged cell's first, rough run, since that starts from neutral atoms' density. That one is harmless."]}, "run_times": ["r²SCAN relaxation in VASP, 2 runs (64 to 216 atoms): 308 to 729 s each on 32 vCPUs (AMD EPYC, Intel Xeon).", "r²SCAN relaxation in VASP (64 atoms): 78 s on 16 vCPUs (Intel Xeon).", "r²SCAN force constants in VASP, 2 runs (64 atoms): 306 to 1,319 s each on 16 vCPUs (AMD EPYC).", "the change in the force constants, and the supercell's stability, 4 runs: 1 to 3 s each on 4 vCPUs (AMD EPYC, Intel Xeon).", "r²SCAN force constants in VASP, 9 runs (216 atoms): 875 to 1,540 s each on 32 vCPUs (AMD EPYC, Intel Xeon).", "the T-matrix, and the Boltzmann equation in phono3py, 2 runs: 277 to 316 s each on 16 vCPUs (Intel Xeon).", "the scattering's phase shifts, for any resonances, 2 runs: 107 to 119 s each on 16 vCPUs (AMD EPYC).", "HSE06 relaxation in VASP (64 atoms): 297 s on 16 vCPUs (Intel Xeon).", "HSE06 single point, with the orbitals' phases, in VASP (64 atoms): 364 s on 16 vCPUs (AMD EPYC).", "HSE06 force constants in VASP, 5 runs (64 atoms): 660 to 2,600 s each on 16 vCPUs (AMD EPYC, Intel Xeon).", "PBEsol relaxation in VASP, 2 runs (64 atoms): 196 to 203 s each on 16 vCPUs (AMD EPYC, Intel Xeon).", "PBEsol force constants in VASP (64 atoms): 3,817 s on 16 vCPUs (Intel Xeon)."]}